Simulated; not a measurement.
{"formula": "CaYPd4Ga2", "space_group": "P-6m2", "property": "relaxed structure and formation energy", "method": {"name": "r²SCAN", "program": "dft", "known_error": "On alloys and other crystals with few anions or none in our tests, it missed measured formation enthalpies by 0.05 eV per atom and volumes by 1.5% on average. Its competing phases and elements may have used any of our builds. Put on one zero, their energies agreed within 0.13 meV per atom in nine of ten, but about one magnetic run in fifty ended in another state."}, "notes": ["A learned potential took the relaxation's first steps, and DFT finished it. No distortion of lower symmetry was looked for, except any that an order of spins or orbitals brings, so the crystal may be unstable against one.", "The hull is built from a list of measured and predicted phases of these elements, in the same method. Most of those were relaxed by a learned potential and then loosely by DFT, which in a few left the potential's cell as it was.", "In our tests the cohesive energies of 22 transition metals missed by 0.4 eV per atom on average, and a compound carries its elements' errors in proportion.", "The states at the Fermi level are averaged over about 0.1 eV.", "A label such as Pd1 counts that element's sites, in the structure's order.", "Our list of phases has no other structure of this formula, so none was compared."], "structure": {"cell": {"a": 4.355, "c": 9.223}, "sites": [["Ca", "1a", 0, 0, 0], ["Y", "1d", "1/3", "2/3", 0.5], ["Pd", "2g", 0, 0, 0.3308], ["Pd", "2h", "1/3", "2/3", 0.1838], ["Ga", "2i", "2/3", "1/3", 0.2534]], "relaxed_in": "r²SCAN", "before_relaxation": {"source": "a calculated one from the Open Quantum Materials Database", "space_group": "P-6m2", "cell": {"a": 4.404, "c": 9.229}, "sites": [["Ca", "1a", 0, 0, 0], ["Y", "1d", "1/3", "2/3", 0.5], ["Pd", "2g", 0, 0, 0.3322], ["Pd", "2h", "1/3", "2/3", 0.18], ["Ga", "2i", "2/3", "1/3", 0.2516]]}}, "values": {"formation_energy_eV_per_atom": -0.833, "energy_above_hull_meV_per_atom": 34, "cohesive_energy_eV_per_atom": 4.37, "band_gap_eV": 0.0, "states_at_fermi_level_per_eV_per_atom": 0.48, "unenhanced_sommerfeld_coefficient_mJ_per_K2_per_mol_of_atoms": 1.13, "density_g_per_cm3": 7.61, "volume_Å3_per_atom": 18.94, "magnetic_order": "none", "dimensions_of_bonding": 3, "is_polar": false, "nearest_neighbours_Å": {"Pd–Ga": 2.6, "Y–Pd": 2.92, "Ca–Pd": 3.03}, "neighbours": {"Ca": "8 Pd (6 at 3.03 and 2 at 3.05 Å) and 6 Ga at 3.43 Å", "Y": "8 Pd (2 at 2.92 and 6 at 2.96 Å) and 6 Ga at 3.39 Å", "Pd1": "3 Ga at 2.61 Å, 4 Pd (3 at 2.86 and 1 at 3.12 Å), 3 Y at 2.96 Å and 1 Ca at 3.05 Å", "Pd2": "3 Ga at 2.60 Å, 3 Pd at 2.86 Å, 1 Y at 2.92 Å and 3 Ca at 3.03 Å", "Ga": "6 Pd (3 at 2.60 and 3 at 2.61 Å), 3 Y at 3.39 Å and 3 Ca at 3.43 Å [distorted icosahedron]"}, "lowest_mixture_of_other_formulas": [{"formula": "YPd2Ga", "space_group": "Pnma", "share_of_atoms": 0.5, "formation_energy_eV_per_atom": -0.921, "structure_is_from": "the Materials Project"}, {"formula": "Ca2Pd3Ga", "space_group": "R-3m", "share_of_atoms": 0.25, "formation_energy_eV_per_atom": -0.809, "structure_is_from": "Alexandria"}, {"formula": "CaPd3Ga2", "space_group": "Imma", "share_of_atoms": 0.25, "formation_energy_eV_per_atom": -0.818, "structure_is_from": "our own calculations"}], "energy_above_that_mixture_meV_per_atom": 34}, "notes_on_the_results": {"notes": ["The formation energy is relative to fcc Ca, hcp Y (ferromagnetic in r²SCAN, unlike the real metal; the moments lower that metal by about 40 meV per Y atom), fcc Pd (ferromagnetic in r²SCAN, unlike the real metal; the moments lower that metal by about 10 meV per Pd atom) and α-Ga.", "No lower state came from starting with parallel spins."]}, "run_times": {"relaxation_and_ground_state": ["The learned potential PET-MAD, first guess at the structure, which DFT may not use (8 atoms): 8 s on 4 vCPUs (Intel Xeon).", "r²SCAN single point, 5 runs (8 atoms): from 7 s (256 k-points, light settings) to 23 s (256 k-points, spin-polarised, light settings) on 4 vCPUs, summing to 79 s.", "r²SCAN relaxation (8 atoms, 324 k-points, 4 steps): 30 s on 4 vCPUs (Intel Xeon).", "r²SCAN single point with band energies (8 atoms, 405 k-points, bands at 128 k-points): 29 s on 4 vCPUs (AMD EPYC).", "Together these used 9.7 vCPU-minutes."]}}